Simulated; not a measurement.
{"formula": "Tl2ZnGeCl6", "space_group": "R-3", "property": "spin–orbit splittings at the band edges", "method": {"name": "r²SCAN with spin–orbit coupling", "program": "dft", "known_error": "In our tests on 11 semiconductors with no atom heavier than tellurium, r²SCAN's split-off energies were typically 5% under the measured ones (in Carrier and Wei, arXiv:cond-mat/0403409), while its gaps are usually too narrow, and its spin splittings have had only one test against measurement (Sakano et al., arXiv:1205.3005)."}, "notes": ["The bands, and so the gap, were made self-consistent with spin–orbit coupling, with no atom moved.", "The crystal has an inversion, which with time reversal keeps every level twofold, so no band's spins are split.", "Coordinates of k are in the reciprocal axes of the conventional cell.", "The remaining notes are on the crystal's structure and ground state.", "Without spin–orbit coupling, the gap in r²SCAN+rVV10 of a halide of Tl or Pb is typically about 10% too narrow."], "values": {"r²SCAN_gap_without_the_coupling_eV": 2.29, "r²SCAN_gap_with_the_coupling_eV": 2.29, "valence_top_at": "zone-boundary point k = (0, 0.5, 1)", "conduction_bottom_at": "zone-boundary point k = (0.5, 0, 0.5)", "valence_spin_splitting_meV": 0, "valence_spin_splitting_coefficient_α_eV_Å": 0, "conduction_spin_splitting_meV": 0, "conduction_spin_splitting_coefficient_α_eV_Å": 0}, "structure": {"cell": {"a": 7.131, "c": 17.129}, "sites": [["Tl", "6c", 0, 0, 0.2485], ["Zn", "3a", 0, 0, 0], ["Ge", "3b", 0, 0, 0.5], ["Cl", "18f", 0.013, 0.4598, 0.748]], "relaxed_in": "r²SCAN+rVV10", "starting_structure": "a calculated one from the Alexandria database"}, "ground_state": {"method": "r²SCAN+rVV10", "program": "dft", "energy_above_hull_meV_per_atom": 45, "magnetic_order": "none"}, "notes_on_the_results": {"notes": ["Without the coupling, neither edge is a threefold level that lies clear of the other bands, so no split-off energy is given.", "The remaining notes are on the crystal's structure and ground state.", "The crystal's relaxation began in space group R3 with 10 atoms in the primitive cell, and ended within 0.03 Å of the higher symmetry of space group R-3."]}, "run_times": {"this_property": ["r²SCAN single point, 2 runs (10 atoms): 6 s (50 k-points) and 22 s (162 k-points) on 4 vCPUs (Intel Xeon).", "r²SCAN single point with band energies, 2 runs (10 atoms, 50 k-points): 7 s (bands at 14 k-points) and 11 s (bands at 41 k-points) on 4 vCPUs (Intel Xeon).", "r²SCAN+SOC single point with band energies (10 atoms, 50 k-points, with a search for the band edges over many further k-points): 8 s on 16 vCPUs (Intel Xeon).", "Together these used 5.2 vCPU-minutes."]}}